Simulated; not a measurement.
{"formula": "Hf2RhIrAs2", "space_group": "Pm", "property": "point defect", "of": {"defect": "Rh vacancy", "site": ["Rh", "1a", 0.1869, 0, 0.5631]}, "method": {"name": "r²SCAN supercell at one k-point, searched from several starting structures in PBEsol, corrected for its size, and set against HSE06's band edges", "program": "VASP 6.6.1, with our DFT code for the band edges and the permittivity, and pydefect 0.10.1 for the correction"}, "notes": ["This method can miss carriers that trap themselves on low-spin Co in its oxides, so it may miss one on Ir and Rh here, and a shallow level may in truth be deep.", "The remaining notes are on the crystal's structure and ground state.", "The ground state's band edges weren't searched for again with spin–orbit coupling, so its gap with that may be too wide. The ground state's two gaps alone don't show whether spin–orbit coupling has inverted the bands."], "caution": "The crystal's structure or ground state is in some doubt; see the notes after the results.", "structure": {"cell": {"a": 7.436, "b": 4.293, "c": 14.236, "beta": 100.03}, "sites": [["Hf", "1a", 0, 0, 0], ["Hf", "1a", 0.2478, 0, 0.7499], ["Hf", "1a", 0.4981, 0, 0.5008], ["Hf", "1a", 0.7495, 0, 0.2484], ["Hf", "1b", 0.0023, 0.5, 0.5011], ["Hf", "1b", 0.2491, 0.5, 0.2484], ["Hf", "1b", 0.5, 0.5, 0.0011], ["Hf", "1b", 0.7522, 0.5, 0.7512], ["Rh", "1a", 0.1869, 0, 0.5631], ["Rh", "1a", 0.6876, 0, 0.0611], ["Rh", "1a", 0.9374, 0, 0.8135], ["Rh", "1b", 0.1862, 0.5, 0.0614], ["Ir", "1a", 0.4377, 0, 0.3128], ["Ir", "1b", 0.438, 0.5, 0.8132], ["Ir", "1b", 0.6882, 0.5, 0.5628], ["Ir", "1b", 0.9372, 0.5, 0.3131], ["As", "1a", 0.125, 0, 0.3754], ["As", "1a", 0.3744, 0, 0.124], ["As", "1a", 0.6254, 0, 0.8753], ["As", "1a", 0.8756, 0, 0.6258], ["As", "1b", 0.1244, 0.5, 0.8752], ["As", "1b", 0.3746, 0.5, 0.6255], ["As", "1b", 0.6249, 0.5, 0.3752], ["As", "1b", 0.8745, 0.5, 0.1241]], "relaxed_in": "r²SCAN", "starting_structure": "a calculated one from the Open Quantum Materials Database"}, "values": {"host_band_gap_eV": 0.56, "stable_charges": [1, 0], "transition_levels": [{"charges": "+1/0", "above_valence_band_eV": 0.56, "below_conduction_band_eV": 0.0, "kind": "shallow donor"}], "formation_energy_with_fermi_level_at_valence_band_top_eV": {"+1": 0.62, "0": 1.18}, "formation_energy_with_fermi_level_in_mid_gap_eV": 0.9, "growth_for_these_energies": {"favours_the_defect": "most", "chemical_potentials_from_elements_at_0_K_eV": {"Rh": -0.92}, "in_equilibrium_with": ["solid HfRhAs from Alexandria", "solid HfAs from the Materials Project"]}, "opposite_growth": {"chemical_potentials_from_elements_at_0_K_eV": {"Rh": -0.71}, "in_equilibrium_with": ["solid HfIrAs (structure by analogy)", "solid HfRhAs from Alexandria", "solid IrAs₂ from the Materials Project", "solid HfIr₃ from the Materials Project"], "adds_to_formation_energy_eV": 0.21}}, "ground_state": {"method": "r²SCAN", "program": "our DFT code", "energy_above_hull_meV_per_atom": 0, "magnetic_order": "none"}, "notes_on_the_results": {"notes": ["Charges from +3 to −1 were calculated, in a supercell of 96 atoms whose images lie 11.4 Å apart. There, at one mean-value k-point, away from Γ, VASP relaxed twelve defect structures with PBEsol, and then, with r²SCAN, the best at each charge that the defect held. A relaxation stops, often at its first step in the second functional, once it is predicted to gain under 4 meV more in the first or 8 meV in the second, and that gain is counted. One that runs out of steps may have up to 50 meV left. The size correction (after Kumagai and Oba) uses a static permittivity of 20, from our DFT code's perturbation theory with r²SCAN. That functional gives this crystal a direct gap of only 0.24 eV, so the permittivity is a rough one, from a coarse k-mesh that avoids the points of high symmetry. Of three sites it is on the one that is lowest at a charge of +1, by 0.04 and 0.06 eV in PBEsol. Its other charges were started only there, and on another site its levels may differ. Of the four sites that Rh has, only three were calculated.", "Aligned by the mean electrostatic potential, HSE06's valence-band top lies 0.16 eV below r²SCAN's, and its conduction-band bottom 0.18 eV above r²SCAN's, whose gap is 0.22 eV with the supercell's settings. These values leave out spin–orbit coupling, which narrows the ground state's gap by 0.08 eV. Unless it is said below, a deep level stays put while those edges move, so its depth changes by that edge's shift.", "The level (+1/0) is shallow: no deeper state of its electron was found by a search that began in PBEsol, and a hydrogen-like model with a calculated band mass of 0.12 free-electron masses binds it by under 0.01 eV.", "At a charge of +1, its 4 nearest Hf (at first 2.62 Å away) move about 0.2 Å inwards, and its 4 nearest As (at first 2.63 Å away) move by under 0.05 Å on average.", "The remaining notes are on the crystal's structure and ground state.", "In r²SCAN, a gap as narrow as this crystal's is often half the real one, or less."], "on_the_method": {"known_error": "This sort of defect wasn't checked systematically, but donors' levels deeper than 0.1 eV were 0.4 eV from measured ones on average, and anion vacancies' 0.6 eV; formation energies were 0.5 eV off for Schottky and Frenkel pairs, nearly all in halides, and a like calculation of neutral oxygen vacancies was 0.8 eV off."}}, "run_times": {"this_property": ["Our DFT code, r²SCAN single point (24 atoms, 24 k-points): 35 s on 4 vCPUs (AMD EPYC).", "Our DFT code, HSE06 single point with band energies, 2 runs (24 atoms, 40 k-points): 13 min (bands at 5 k-points) and 13 min (bands at 2 k-points) on 32 vCPUs (AMD EPYC).", "Our DFT code, r²SCAN single point with band energies (24 atoms, 40 k-points, bands at 4 k-points): 55 s on 4 vCPUs (AMD EPYC).", "Our DFT code, r²SCAN DFPT permittivity and Born charges with their ground state (24 atoms, 18 k-points): 15 min on 16 vCPUs (AMD EPYC).", "Our DFT code, r²SCAN DFPT Γ-point phonons with their ground state (24 atoms, 18 k-points): 3.0 h on 16 vCPUs (AMD EPYC).", "pydefect, finite-size charge corrections, 11 runs: 2 to 3 s each on 4 vCPUs (AMD EPYC), summing to 28 s.", "Its runs, timed or not, include those on the perfect crystal, and any on an element, but not those behind its hull of competing phases."]}}